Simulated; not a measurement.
{"formula": "CoRuSi", "space_group": "P4/nmm", "property": "magnetic moments under pressure", "method": {"name": "r²SCAN, from cells of slightly less and more volume with the shape and atoms relaxed, at 0 K", "program": "dft", "known_error": "In our tests of r²SCAN on three strongly magnetic metals, the net moment's fall with pressure was within 12% of the measured one in two of them, but three times too small in YFe₂, and in 29 crystals whose d ln m/d ln V was 1 or more, another meta-GGA found no magnetic order in half, and typically differed by a factor of two in the rest."}, "notes": ["The remaining notes are on the crystal's structure and ground state.", "r²SCAN puts the magnetic metals Cr, Fe and Co too low in energy beside many of their compounds, so one that has been made can seem unstable, most of all where that element is among its competing phases.", "r²SCAN can give a metal moments that are too large, or that the real one lacks, and can choose the wrong order."], "caution": "The crystal's structure or ground state is in some doubt; see the notes after the results.", "structure": {"origin_choice": 2, "cell": {"a": 3.52, "c": 5.905}, "sites": [["Co", "2a", 0.75, 0.25, 0], ["Ru", "2c", 0.25, 0.25, 0.3416], ["Si", "2c", 0.25, 0.25, 0.7419]], "relaxed_in": "r²SCAN", "starting_structure": "a calculated one from the Alexandria database"}, "values": {"log_moment_slope_with_log_volume": 2.45, "hydrostatic_bulk_modulus_GPa": 226}, "ground_state": {"method": "r²SCAN", "program": "dft", "energy_above_hull_meV_per_atom": 115, "magnetic_order": "antiferromagnetic"}, "notes_on_the_results": {"notes": ["With 2% less and more volume (steps of 0.02 in ln V), and the shape and atoms relaxed, in the same magnetic order, the pressure changes by +4.73 and −4.31 GPa, which is a bulk modulus of 226 GPa. Each 1% of volume changes a by 0.32% and c by 0.36%.", "The integral of the spin density's size, which is 0.78 μB per atom, changes by −5.03% when squeezed and by +4.75% when stretched, so d ln m/d ln V is 2.45.", "The remaining notes are on the crystal's structure and ground state.", "The ground state leaves out spin–orbit coupling, which is strong on Ru, and can change or remove the moments, and with them the order and any gap."]}, "run_times": {"this_property": ["r²SCAN relaxation in a fixed cell, 5 runs (12 atoms, 588 k-points, spin-polarised): from 8 s to 18 s (both of those: 2 steps) on 16 vCPUs, summing to 63 s."]}}